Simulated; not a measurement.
{"formula": "Ba3Pd2Zn9", "space_group": "Immm", "property": "Bader charges", "method": {"name": "r²SCAN, with Bader's analysis of the density", "program": "our DFT code", "known_error": "In our tests on over 100 crystals, our DFT code's and VASP's mean charges of an element differed by 0.01 e in the median, and by about 0.3 e at most, in perchlorates, where our DFT code's match a calculation with all the electrons."}, "notes": ["Sites are numbered by element in the order of the structure's list, and are given only where an element's atoms differ by 0.05 e or more.", "A Bader charge is not an oxidation state: in a salt it's usually smaller, and in an alloy it also counts how the atoms share the space.", "Our own script averages the atoms' charges, and gives any maximum of the density on a bond between two like atoms of a non-metal or metalloid to those atoms.", "Electrons between the atoms, as in an electride, count as an atom's unless the density has a maximum there."], "values": {"mean_charges_e": {"Ba": 1.18, "Pd": -0.71, "Zn": -0.24}, "charges_of_unlike_sites_e": {"Ba1": 1.14, "Ba2": 1.2, "Zn1": -0.04, "Zn2": -0.19, "Zn3": -0.33}, "mean_basin_volumes_Å3": {"Ba": 27.3, "Pd": 21.2, "Zn": 21.0}}, "structure": {"cell": {"a": 4.405, "b": 9.837, "c": 14.469}, "sites": [["Ba", "2a", 0, 0, 0], ["Ba", "4i", 0, 0, 0.2841], ["Pd", "4h", 0, 0.1662, 0.5], ["Zn", "2d", 0.5, 0, 0.5], ["Zn", "8l", 0, 0.2931, 0.1025], ["Zn", "8l", 0, 0.3343, 0.361]], "relaxed_in": "r²SCAN", "starting_structure": "a calculated one from the Alexandria database"}, "ground_state": {"method": "r²SCAN", "program": "our DFT code", "energy_above_hull_meV_per_atom": 85, "magnetic_order": "none"}, "run_times": {"this_property": ["Our DFT code, r²SCAN single point with Bader charges (14 atoms, 288 k-points): 17 s on 16 vCPUs (AMD EPYC)."]}}